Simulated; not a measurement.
{"film": "amorphous InGaZnO₄ of low density (5.24 g/cm³)", "defect": "one added H", "method": "Plane-wave PAW DFT in VASP 6.6.1, with the potentials In_d, Ga_d_GW, Zn, O and H, at 450 eV, in a periodic amorphous cell of about 72 metal atoms, made self-consistent at the one k-point (¼, ¼, ¼). Each run begins with a rough one in PBEsol, which in a charged cell gives a BRMIX warning, as it starts from neutral atoms. Every run is a single point at a structure that r²SCAN relaxed in our DFT code, in a cell that a learned potential had quenched. A defect's structure is a minimum from a search about one site. It needn't be the lowest there, nor its charge the stable one. The cell has one defect for about 100 O, and a uniform background cancels any charge. Its O are matched to the perfect film's by the least movement, which also names any vacant site, and a distance from the defect is from the nearest of that site and its H. The O K edge is the absorption of X-rays by one O's 1s electron, in the dipole approximation, as the mean of three polarisations. The cell is made self-consistent, without spin, with a whole 1s electron or half of one taken from that O and from the cell, in the meta-GGA r²SCAN or LAK. With that density held, the empty levels are found at four special k-points. A line's energy is its level, plus the cost in total energy of the whole hole in the same functional, plus one constant for each method, which puts crystalline ZnO's highest peak at 537.6 eV, the median of seven published spectra, which span 1.1 eV. Lines are Gaussians, 1 eV wide at half height, and there are no vibrations or excitations of a second electron. Everything is for 528 to 548 eV. The edge is where the cross-section first reaches 0.25 Mb, the mean energy is weighted by it, and a peak is a maximum that stands out by 3% of the highest. An initial-state shift is the depth of r²SCAN's 1s level with no hole, less the mean in the perfect cell. For that, the levels of the half of the atoms that lie furthest from the defect are aligned with the perfect cell's. The O is the hydroxyl's, or at a vacancy the one within 4 Å whose level the vacancy changes most, up or down. It's compared with the O at the same site of the perfect film. A film's spectrum would be the mean over all its O. The initial-state shifts aren't corrected for the charged defect's periodic images or background. In, Ga and Zn count as bonded to O within 2.65, 2.35 and 2.5 Å, and to H within 2.45, 2.2 and 2.25, and H to O within 1.3.", "film's_making": "The film is modelled by 8 cubic, periodic and stoichiometric cells of 168 atoms, with no surface and no hydrogen of their own. A learned potential cooled each from a melt, at 10 K/ps from 1,900 to 700 K, in a swollen box that it then released, which left it less dense, with wider voids. r²SCAN relaxed the cells to zero pressure, though a cube keeps a shear stress of about 1 GPa, and aged them: it put a vacancy (neutral, and +2) or a proton at each O, or a hydride beside each metal atom, relaxed, undid that and relaxed again, and kept any form that was over 0.04 eV lower with no O–O or metal–metal bond. A wider search can still find lower ones. A sputtered or ALD film isn't made so, and its structure may differ.", "known_errors": "At three sites in r²SCAN with a whole hole, a 3×3×3 mesh in place of the four k-points changed the cross-section by 1% on average, and moved the edge and peaks by at most 0.1 eV, though a faint peak can come or go. No larger cell was tried, and no second code has repeated a spectrum.", "lab_check": "Six measured peaks of crystalline β-Ga₂O₃, In₂O₃ and Mg(OH)₂ were compared with our nearest ones. On the scale that we had fixed beforehand, from the highest peaks of ZnO and MgO, r²SCAN's with a whole hole were 1.0 eV off on average, or 30% of the peaks' spacing, which misses our bar of 15%. That matched different peaks of MgO, so after seeing the spectra we set the scale here on ZnO alone. On it the miss is 0.5 eV (15%) with a whole hole in either functional, which is no fresh test. Half a hole does as well on the oxides, but gives no separate first peak in the hydroxide. The heights weren't checked, and we found no measured spectrum of a film like these or of a defect.", "series": "O K edges: added H atoms in amorphous InGaZnO₄ of low density (5.24 g/cm³)", "cell": {"name": "cell 6, site 159", "atoms_with_no_defect": "In24 Ga24 Zn24 O96", "side_Å": 13.49, "film's_density_g/cm³": 5.24}, "charge": "+1", "hydrogen_is": "a hydroxyl", "atoms_within_4_Å_of_the_defect_or_described_below,_by_their_numbers_in_this_cell,_xyz_in_Å": "H 168: 0.00 0.00 0.00; O 119: 0.51 -0.06 -0.83; O 159: 0.86 -0.80 1.82; In 9: 2.04 -1.35 0.01; In 7: 0.74 1.95 -1.61; O 154: -1.50 -2.14 0.77; O 160: 0.21 2.65 0.76; Ga 34: -1.40 -0.39 -2.49; O 74: -2.72 -0.27 -1.21; Ga 46: -0.43 -2.01 2.25; O 132: -1.08 1.49 -2.47; Zn 60: -0.72 -3.07 -0.75; O 115: 3.16 0.37 0.92; O 163: -2.74 1.61 0.95; O 108: -0.63 -2.08 -2.53; Ga 28: -3.07 -1.31 0.28; Ga 43: -1.42 2.65 1.58; In 5: 2.21 2.27 1.32; O 124: 1.13 -3.25 -0.19; Zn 51: -3.11 1.70 -1.02; O 161: 2.47 2.89 -0.74; O 164: 2.29 1.24 -2.93", "O": "atom 119", "is": "a hydroxyl's O", "neighbours_(and_how_many_O_each_metal_has)": "In at 2.17 Å (6 O), In at 2.17 Å (6 O); H at 0.973 Å", "from_the_defect_Å": 0.97, "in_the_perfect_film": "Ga at 1.95 Å (5 O), In at 2.07 Å (5 O), In at 2.07 Å (6 O)", "moved_from_there_Å": 0.45, "initial-state_shift_in_r²SCAN_eV": 0.88, "of_which_the_change_from_the_perfect_film_eV": 1.29, "absorption_in_the_perfect_film": {"cross-section_in_Mb_at_every_0.5_eV_from_528_eV": {"r²SCAN, whole hole": "0.00 0.00 0.00 0.00 0.01 0.04 0.11 0.27 0.51 0.69 0.83 0.90 0.82 0.70 0.69 0.72 0.66 0.62 0.61 0.64 0.65 0.63 0.60 0.60 0.65 0.63 0.54 0.49 0.44 0.38 0.35 0.35 0.35 0.34 0.30 0.27 0.29 0.34 0.39 0.43 0.46", "r²SCAN, half a hole": "0.00 0.00 0.00 0.01 0.03 0.07 0.16 0.28 0.44 0.65 0.85 0.89 0.83 0.78 0.81 0.81 0.75 0.71 0.74 0.77 0.75 0.73 0.75 0.81 0.83 0.78 0.72 0.62 0.52 0.45 0.43 0.45 0.44 0.38 0.33 0.32 0.35 0.39 0.43 0.47 0.51", "LAK, whole hole": "0.00 0.00 0.00 0.00 0.01 0.05 0.13 0.30 0.51 0.69 0.84 0.87 0.79 0.70 0.70 0.70 0.65 0.61 0.59 0.61 0.61 0.60 0.57 0.56 0.60 0.59 0.53 0.49 0.43 0.39 0.36 0.35 0.34 0.31 0.28 0.27 0.30 0.35 0.39 0.42 0.45"}, "peaks_in_eV_(and_Mb)": {"r²SCAN, whole hole": "533.5 (0.90), 535.4 (0.72), 537.9 (0.66), 540.1 (0.66)", "r²SCAN, half a hole": "533.3 (0.90), 535.2 (0.82), 537.5 (0.77), 539.8 (0.83)", "LAK, whole hole": "533.3 (0.87), 540.2 (0.60)"}, "edge_eV": {"r²SCAN, whole hole": 531.44, "r²SCAN, half a hole": 531.38, "LAK, whole hole": 531.37}, "mean_energy_eV": {"r²SCAN, whole hole": 538.45, "r²SCAN, half a hole": 538.65, "LAK, whole hole": 538.41}}, "absorption_with_the_defect": {"cross-section_in_Mb_at_every_0.5_eV_from_528_eV": {"r²SCAN, whole hole": "0.00 0.00 0.00 0.00 0.00 0.00 0.00 0.00 0.01 0.05 0.13 0.31 0.58 0.89 1.31 1.62 1.42 1.02 0.81 0.73 0.66 0.60 0.56 0.66 0.77 0.76 0.75 0.71 0.58 0.45 0.38 0.34 0.32 0.32 0.35 0.36 0.35 0.36 0.34 0.33 0.35", "r²SCAN, half a hole": "0.00 0.00 0.00 0.00 0.00 0.00 0.00 0.01 0.03 0.07 0.15 0.28 0.46 0.68 0.87 0.89 0.86 0.98 1.15 1.14 0.99 0.79 0.75 0.85 0.89 0.89 0.95 0.98 0.87 0.69 0.53 0.43 0.40 0.40 0.42 0.42 0.42 0.40 0.37 0.39 0.43", "LAK, whole hole": "0.00 0.00 0.00 0.00 0.00 0.00 0.00 0.00 0.01 0.05 0.13 0.30 0.58 0.98 1.46 1.68 1.34 0.92 0.73 0.68 0.61 0.56 0.53 0.61 0.73 0.75 0.73 0.69 0.59 0.47 0.39 0.35 0.32 0.32 0.33 0.34 0.33 0.34 0.33 0.32 0.34"}, "peaks_in_eV_(and_Mb)": {"r²SCAN, whole hole": "535.5 (1.62), 540.1 (0.77)", "r²SCAN, half a hole": "535.3 (0.90), 537.2 (1.17), 541.3 (0.98)", "LAK, whole hole": "535.4 (1.69), 540.3 (0.75)"}, "edge_eV": {"r²SCAN, whole hole": 533.36, "r²SCAN, half a hole": 533.4, "LAK, whole hole": 533.38}, "mean_energy_eV": {"r²SCAN, whole hole": 539.04, "r²SCAN, half a hole": 539.69, "LAK, whole hole": 538.98}}, "change_from_the_perfect_film_eV": {"edge": {"r²SCAN, whole hole": 1.91, "r²SCAN, half a hole": 2.02, "LAK, whole hole": 2.01}, "mean energy": {"r²SCAN, whole hole": 0.59, "r²SCAN, half a hole": 1.04, "LAK, whole hole": 0.57}}, "run_times": ["r²SCAN ground state, with core levels and field gradients, in VASP, 2 runs (168 to 169 atoms): 827 to 866 s each on 16 vCPUs (AMD EPYC).", "r²SCAN single point with a core hole, and its absorption at that density, in VASP, 2 runs (168 to 169 atoms): 2,327 to 3,711 s each on 16 vCPUs (AMD EPYC, Intel Xeon).", "r²SCAN single point with half a core hole, and its absorption at that density, in VASP, 2 runs (168 to 169 atoms): 2,734 to 2,837 s each on 16 vCPUs (AMD EPYC, Intel Xeon).", "LAK single point with a core hole, and its absorption at that density, in VASP, 2 runs (168 to 169 atoms): 3,157 to 4,644 s each on 16 vCPUs (AMD EPYC).", "LAK ground state, with core levels and field gradients, in VASP, 2 runs (168 to 169 atoms): 773 to 783 s each on 16 vCPUs (AMD EPYC, Intel Xeon)."]}